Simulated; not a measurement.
{"formula": "Ta2PdGa3", "space_group": "P6_3/mmc", "property": "Bader charges", "method": {"name": "r²SCAN, with Bader's analysis of the density", "program": "our DFT code", "known_error": "In our tests on over 100 crystals, our DFT code's and VASP's mean charges of an element differed by 0.01 e in the median, and by about 0.3 e at most, in perchlorates, where our DFT code's match a calculation with all the electrons."}, "notes": ["A Bader charge is not an oxidation state: in a salt it's usually smaller, and in an alloy it also counts how the atoms share the space.", "Our own script averages the atoms' charges, and gives any maximum of the density on a bond between two like atoms of a non-metal or metalloid to those atoms.", "Electrons between the atoms, as in an electride, count as an atom's unless the density has a maximum there.", "The values leave out spin–orbit coupling."], "values": {"mean_charges_e": {"Ta": 0.73, "Pd": -1.07, "Ga": -0.13}, "mean_basin_volumes_Å3": {"Ta": 16.7, "Pd": 17.4, "Ga": 13.6}}, "structure": {"cell": {"a": 5.141, "c": 7.993}, "sites": [["Ta", "4f", "1/3", "2/3", 0.0706], ["Pd", "2a", 0, 0, 0], ["Ga", "6h", 0.8274, 0.6548, 0.25]], "relaxed_in": "r²SCAN", "starting_structure": "a calculated one from the Alexandria database"}, "ground_state": {"method": "r²SCAN", "program": "our DFT code", "energy_above_hull_meV_per_atom": 42, "magnetic_order": "none"}, "run_times": {"this_property": ["Our DFT code, r²SCAN single point with Bader charges (12 atoms, 700 k-points): 28 s on 4 vCPUs (Intel Xeon)."]}}